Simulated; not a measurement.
{"formula": "PbTaS2", "space_group": "P6_3/mmc", "property": "Bader charges", "method": {"name": "r²SCAN, with Bader's analysis of the density", "program": "our DFT code", "known_error": "In our tests on over 100 crystals, our DFT code's and VASP's mean charges of an element differed by 0.01 e in the median, and by about 0.3 e at most, in perchlorates, where our DFT code's match a calculation with all the electrons."}, "notes": ["A Bader charge is not an oxidation state: in a salt it's usually smaller, and in an alloy it also counts how the atoms share the space.", "Our own script averages the atoms' charges, and gives any maximum of the density on a bond between two like atoms of a non-metal or metalloid to those atoms.", "Electrons between the atoms, as in an electride, count as an atom's unless the density has a maximum there.", "The values leave out spin–orbit coupling."], "structure": {"cell": {"a": 3.362, "c": 17.92}, "sites": [["Pb", "2a", 0, 0, 0], ["Ta", "2c", "1/3", "2/3", 0.25], ["S", "4e", 0, 0, 0.1642]], "relaxed_in": "r²SCAN", "starting_structure": "a calculated one from the Materials Project"}, "values": {"mean_charges_e": {"Pb": 0.38, "Ta": 1.72, "S": -1.05}, "mean_basin_volumes_Å3": {"Pb": 29.5, "Ta": 13.2, "S": 22.5}}, "ground_state": {"method": "r²SCAN", "program": "our DFT code", "energy_above_hull_meV_per_atom": 0, "magnetic_order": "none"}, "run_times": {"this_property": ["Our DFT code, r²SCAN single point with Bader charges (8 atoms, 675 k-points): 19 s on 4 vCPUs (AMD EPYC)."]}}